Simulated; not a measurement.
{"formula": "Sc5As2Te2", "space_group": "Cmce", "property": "relaxed structure and formation energy", "method": {"name": "r²SCAN", "program": "dft", "known_error": "On compounds other than oxides and halides in our tests, it missed measured formation enthalpies by 0.06 eV per atom and volumes by 1.6% on average. Its competing phases and elements may have used any of our builds. Put on one zero, their energies agreed within 0.13 meV per atom in nine of ten, but about one magnetic run in fifty ended in another state."}, "notes": ["A learned potential took the relaxation's first steps, and DFT finished it. No distortion of lower symmetry was looked for, except any that an order of spins or orbitals brings, so the crystal may be unstable against one.", "The values with spin–orbit coupling rest on a further run, with no atom moved and the spins started along c. All the others leave it out.", "The hull is built from a list of measured and predicted phases of these elements, in the same method. Most of those were relaxed by a learned potential and then loosely by DFT, which in a few left the potential's cell as it was.", "In our tests the cohesive energies of 22 transition metals missed by 0.4 eV per atom on average, and a compound carries its elements' errors in proportion.", "The states at the Fermi level are averaged over about 0.1 eV.", "A label such as Sc1 counts that element's sites, in the structure's order.", "The formation energy is relative to hcp Sc (ferromagnetic in r²SCAN, unlike the real metal; the moments lower that metal by about 40 meV per Sc atom), black As (not its usual form) and trigonal Te.", "Our list of phases has no other structure of this formula, so none was compared.", "r²SCAN can give a metal moments that are too large, or that the real one lacks, and can choose the wrong order."], "values": {"formation_energy_eV_per_atom": -1.266, "energy_above_hull_meV_per_atom": 109, "cohesive_energy_eV_per_atom": 4.65, "band_gap_eV": 0.0, "states_at_fermi_level_per_eV_per_atom": 0.48, "unenhanced_sommerfeld_coefficient_mJ_per_K2_per_mol_of_atoms": 1.14, "density_g_per_cm3": 5.31, "volume_Å3_per_atom": 21.9, "magnetic_order": "antiferromagnetic", "kind_of_order_is_decided_in_this_method": true, "net_moment_μB_per_formula_unit": 0.0, "formation_energy_with_spin_orbit_eV_per_atom": -1.262, "band_gap_with_spin_orbit_eV": 0.0, "states_at_fermi_level_with_spin_orbit_per_eV_per_atom": 0.48, "dimensions_of_bonding": 3, "is_polar": false, "nearest_neighbours_Å": {"Sc–As": 2.72, "Sc–Te": 2.89}, "neighbours": {"Sc1": "4 As (2 at 2.83 and 2 at 2.86 Å), 2 Te at 2.89 Å and 8 Sc (4 at 3.30 and 4 at 3.33 Å) [ScAs₄Te₂ octahedron]", "Sc2": "3 As (1 at 2.72 and 2 at 2.83 Å), 3 Te (1 at 2.96, 1 at 3.04 and 1 at 3.07 Å) and 4 Sc at 3.22 to 3.46 Å", "As": "8 Sc (2 at 2.72, 5 at 2.83 and 1 at 2.86 Å) and 1 As at 3.12 Å", "Te": "7 Sc at 2.89 to 3.07 Å"}, "lowest_mixture_of_other_formulas": [{"formula": "Sc2AsTe", "space_group": "P6_3/mmc", "share_of_atoms": 0.889, "formation_energy_eV_per_atom": -1.547, "structure_is_by_analogy": true}, {"formula": "Sc", "share_of_atoms": 0.111}], "energy_above_that_mixture_meV_per_atom": 109}, "structure": {"cell": {"a": 14.219, "b": 7.445, "c": 7.446}, "sites": [["Sc", "4a", 0, 0, 0], ["Sc", "16g", 0.1218, 0.151, 0.3455], ["As", "8f", 0, 0.1498, 0.6468], ["Te", "8d", 0.2033, 0, 0]], "relaxed_in": "r²SCAN", "before_relaxation": {"source": "a calculated one from the Alexandria database", "space_group": "Cmce", "cell": {"a": 14.233, "b": 7.423, "c": 7.419}, "sites": [["Sc", "4a", 0, 0, 0], ["Sc", "16g", 0.1242, 0.1543, 0.3431], ["As", "8f", 0, 0.1481, 0.6443], ["Te", "8d", 0.203, 0, 0]]}}, "notes_on_the_results": {"notes": ["Through its 4 As and 2 Te, Sc1 shares faces with 8 Sc, and corners with 16 Sc (Sc–As/Te–Sc 136 to 147°). Through its 3 As and 3 Te, Sc2 shares faces with 4 Sc, edges with 7 Sc, and corners with 13 Sc (Sc–Te/As–Sc 120 to 147°)."]}, "run_times": {"relaxation_and_ground_state": ["The learned potential PET-MAD, first guess at the structure, which DFT may not use (18 atoms): 8 s on 4 vCPUs (AMD EPYC).", "r²SCAN single point, 8 runs: from 14 s (18 atoms, 3×3×3 k-mesh, spin-polarised) to 90 s (18 atoms, 96 k-points, spin-polarised, light settings) on 4 vCPUs, summing to 5.8 min.", "r²SCAN single point, 6 runs (spin-polarised): from 18 s (18 atoms, 144 k-points, light settings) to 99 s (36 atoms, 144 k-points) on 16 vCPUs (AMD EPYC), summing to 5.8 min.", "r²SCAN relaxation, 2 runs (spin-polarised): 43 s (18 atoms, 90 k-points, 5 steps) and 48 s (36 atoms, 48 k-points, 4 steps) on 16 vCPUs (AMD EPYC).", "r²SCAN single point with band energies (36 atoms, 144 k-points, bands at 84 k-points, spin-polarised): 3.0 min on 16 vCPUs (AMD EPYC).", "r²SCAN single point with density of states (36 atoms, 24 k-points, 192-point k-mesh for the density of states, spin-polarised): 3.2 min on 4 vCPUs (Intel Xeon 6975P-C).", "r²SCAN+SOC single point with density of states (36 atoms, 24 k-points, 192-point k-mesh for the density of states): 4.6 min on 16 vCPUs (AMD EPYC).", "Together these used 4.6 vCPU-hours."]}}